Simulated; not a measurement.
{"formula": "ErB2C2", "space_group": "P4/mbm", "property": "surface energy and work function", "of": {"face": "(0 0 1)", "terminations": ["Er, with B2C2 at 1.75 Å beneath it as cut", "B2C2, with Er at 1.75 Å beneath it as cut"]}, "method": {"name": "r²SCAN on a slab", "program": "our DFT code", "known_error": "In our r²SCAN tests, work functions were 0.2 eV too low on average and up to 0.7 (37 faces of 16 crystals), and five elements' mean surface energies within 21% of measurement; compounds' are untested."}, "notes": ["The surface stress is rough: in our test on one face of a metal, it went from 0.8 to 1.9 N/m with the mesh and the thickness.", "The cut breaks 28.3 Er–B (2.71 Å) and 28.3 Er–C (2.65 Å) bonds per nm², for the two new faces together.", "The slab's two sides differ, so its energy and stress are their means, and any pair of numbers is in the order of the terminations.", "The slab is bare and stoichiometric. A learned potential (PET-OMat) chose its cut and starting positions, from which r²SCAN relaxed it, with its middle held. A reconstruction may have been missed, and no other thickness was tried.", "The remaining notes are on the crystal's structure and ground state.", "Er is calculated as trivalent, with its 4f electrons held in the core, so their moment and levels are left out. Its PAW file is pslibrary's, regenerated with an added f projector that was set by agreement with VASP."], "values": {"mean_surface_energy_J_per_m2": 1.86, "work_function_eV": [3.77, 5.53], "mean_tensile_surface_stress_averaged_over_directions_N_per_m": 1.6, "outer_atoms_move_out_from_slab_middle_A": [{"Er": 0.02}, {"B": 0.05, "C": -0.08}]}, "structure": {"cell": {"a": 5.317, "c": 3.503}, "sites": [["Er", "2a", 0, 0, 0], ["B", "4h", 0.136, 0.636, 0.5], ["C", "4h", 0.3375, 0.8375, 0.5]], "relaxed_in": "r²SCAN", "starting_structure": "a measured one from the Crystallography Open Database", "slab": {"atoms": 30, "thickness_A": 10.5, "surface_cell": {"a": 5.32, "b": 5.32, "gamma": 90.0}}}, "ground_state": {"method": "r²SCAN", "program": "our DFT code", "energy_above_hull_meV_per_atom": 0, "magnetic_order_without_4f_moments": "none"}, "notes_on_the_results": {"notes": ["Another cut of this face gives 1.81 J/m²."]}, "run_times": {"this_property": ["The learned potential PET-OMat, first guess at the structure, which DFT may not use (10 atoms): 9 s on 4 vCPUs (AMD EPYC).", "The learned potential PET-OMat, screening and relaxations of candidate slabs, 3 runs (at most 112 atoms): from 90 s (1 face) to 5.7 min (12 faces) on 16 vCPUs (AMD EPYC), summing to 9.1 min.", "Our DFT code, r²SCAN relaxation in a fixed cell, 6 runs (cell with vacuum): from 16 s (30 atoms, 49 k-points, 5 steps) to 2.8 min (80 atoms, 24 k-points, 8 steps) on 16 vCPUs (Intel Xeon), summing to 6.8 min.", "Our DFT code, r²SCAN single point, 12 runs: from 6 s (10 atoms, 2,299 k-points) to 2.6 min (80 atoms, 54 k-points, cell with vacuum) on 16 vCPUs, summing to 9.8 min.", "Together these used 6.9 vCPU-hours.", "These runs were for 6 cuts of its faces together."]}}